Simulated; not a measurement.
{"step": "CoCp2* → Co(Cp)* + (Cp)*", "covered_by": "(Cp)*, 3 in the cell, or 1.9 a nm²", "abbreviations": {"Cp": "cyclopentadienyl, C5H5"}, "face": "CoSi(100)", "about": "Part of a network of reactions for the thermal atomic layer deposition of CoSi on itself. The slab was cut from the crystal at rev-vdW-DF2's lattice (a = 4.419 Å), and is 7.5 Å thick, with its lowest 50% of atoms held and Co and Si outermost. In rev-vdW-DF2 it had the lowest surface energy, by only 1 to 3%, of 29 endings of 6 low-index faces that aren't polar, each in its smallest cell, at chemical potentials midway between those of the film's equilibria with its two neighbouring solids. In rev-vdW-DF2's tests of this slab with Cl, CO and an adatom, a finer k-mesh than the energies' moved an energy of adsorption by up to 0.008 eV (0.5%), a wider cell (where the site was the same) by 0.005 eV (0.3%), and more held layers by 0.01 eV (0.7%), where the percentages are of those energies' mean size. The clean slab has no moment in rev-vdW-DF2, but r²SCAN+rVV10 has a magnetic state that is 20 meV an atom lower, which isn't used.", "method": "Plane-wave PAW DFT in our DFT code. rev-vdW-DF2 made the structures and vibrations, from starts that learned potentials proposed, and r²SCAN+rVV10, optB88-vdW and RPBE are single points on those structures. optB88-vdW is close kin to rev-vdW-DF2, so their agreement shows little. RPBE has no dispersion, so it binds large fragments too weakly, to the slab and to each other. A star marks what is adsorbed. Energies are electronic, with no zero-point energy unless they say so. PET-MAD ran with D3 dispersion. The slab is Co64Si64, with its lowest 64 atoms held, in a cell of 1.56 nm² by 27.5 Å, with a dipole correction. Its k-mesh is 2×2 shifted for structures and 2×2 shifted for energies, which are extrapolated from a Gaussian smearing of 0.2 eV. Each energy had a search for lower electronic states. rev-vdW-DF2's also tested for a magnet, and the other methods have spin only where it found one. In a bond or a structure the slab's atoms are marked (s) and the layer's (l), and z is from the slab's highest atom under the layer alone. Atoms count as bonded within 1.22 times the sum of their covalent radii plus 0.1 Å, and hollows of different stacking aren't told apart. Wavenumbers are with the slab held still, so by the reduced mass the stretch of a bond to one of its atoms is too low, by up to about half where that atom is much the lighter. The layer is held still too, so the stretch of a heavy atom's bond to one of its light atoms can be several times too low. The layer's copies are spectators, and whatever the equation names is added to them. Every structure has that same count, which stay whole on the slab but are arranged anew, and its energy is taken against the layer alone, as its own search arranged it, which needn't be the lowest way. What is added can squeeze the spectators into the rest of a small cell, which can cost more than on a wide face at this coverage. Only a metal atom that is added, bare or in a complex, may bond to spectators, and not if one of its ligands is their like. Any other bond to one counts as another species, and so as another step. Whether such a layer would form, or last at a process's temperature, isn't tested here. Each reactant and product is at its lowest found, in a cell of its own with the whole layer. But CoCp2* was sought by landing the free molecule, so a lower form may lie behind a barrier. A path may pass through such a form, and the values still count from the given one.", "the_layer_alone_in_rev-vdW-DF2": {"copies_by_their_bonds": {"C to 1 Co (×2); C to 1 Si": 3}}, "search": "The learned potential PET-MAD began 32 scans, tried tops in 80 further arrangements of the spectators, and refined the lowest. DFT tried 2 of its lowest paths, and a lower one may exist. Moves between sites, of the spectators too, are taken to be faster than the step.", "known_errors": ["Against 15 barriers of small molecules on Ru, Rh, Ir and NiAl, derived from measurements (three are those of functionals that match molecular beams, one of them RPBE), the mean absolute error was 0.41 eV (46% of the mean size) in rev-vdW-DF2, 0.50 (55%) in r²SCAN+rVV10, 0.35 (39%) in optB88-vdW and 0.16 (18%) in RPBE. On average rev-vdW-DF2 put the 7 from the gas 0.56 eV (77%) too low, the 5 splittings on the surface 0.29 eV (31%) too low and the 3 recombinations 0.28 eV (22%) too high. In rev-vdW-DF2, 29 differences between them of over 0.2 eV (0.87 on average) were 58% off, and 86% had the right sign. So rev-vdW-DF2 missed our pass mark (0.2 eV and 25%, with differences under 50% off and 85% right in sign). RPBE met it. Trends between faces are barely tested. No measured case had a halogen, a precursor or a large ligand, or was on Mo or a silicide.", "In all 26 whole reactions that were checked against tabulated enthalpies (of metal halides, carbonyls and RuO₄), all four methods put the way from the gaseous precursor to the film too far uphill, by a mean 1.6 to 1.9 eV a molecule (47% to 57% of the mean size). Their spread doesn't show this error, and how it's shared among the steps is unknown.", "That check is of clean faces. Among spectators only two values were checked, water's binding among O on Ru and CO's barrier to burning among O on Rh (with 0.44 of a layer, against the measured 0.5), and the mean absolute error was 0.18 eV (20% of the mean size) in rev-vdW-DF2, 0.33 (37%) in r²SCAN+rVV10, 0.18 (21%) in optB88-vdW and 0.27 (30%) in RPBE. These are too few for a pass.", "A lower arrangement may exist. A fragment that is no step's reactant has seldom had such a start.", "Of 161 random states and tops on covered faces, a search twice as long from another seed found one lower by over 0.1 eV for 29 (18%), by 1.12 eV at most, and only a higher one for 25. It found one for 1 of the 2 that had none.", "In 14 random cases with no spin in the narrower cells, VASP's r²SCAN+rVV10 gave the saddles' heights over their two ends within 0.008 eV of this program's on average (1.0% of their mean size), and 0.04 eV at worst."], "outcome": "The top is a saddle that was converged on DFT's forces, with a negative curvature along its mode. DFT relaxations from its two sides gave the structures before and after it. Those could stop at 0.05 eV/Å, so either may be a shelf and no true minimum. It's the highest point of a path of several stages, not all of which DFT followed.", "top_above_the_reactants_eV": {"covered": {"rev-vdW-DF2": 1.74, "r²SCAN+rVV10": 1.8, "optB88-vdW": 1.7, "RPBE": 2.49, "range": "0.79 eV, 41% of their mean size (0.10 eV without RPBE)"}}, "top_above_the_free_molecule_eV": {"covered": {"rev-vdW-DF2": 0.34, "optB88-vdW": 0.23, "RPBE": 2.49, "range": "2.26 eV, 222% of their mean size (0.11 eV without RPBE)", "signs": "agree"}}, "rates": {"about": "By transition-state theory, at kT/h over the highest in free energy of the top and the two sides, with no tunnelling, diffusion or count of equivalent paths. Where two fragments meet, a constant is per site, and is to be multiplied by both coverages. The adsorbate's atoms vibrate harmonically on a rigid slab, with imaginary modes and those under 50 cm⁻¹ raised to that, which understates the entropy of what is loosely bound. They leave out the layer's own vibrations and the entropy of its arrangements. The products apart have no energy here, so no rise to them is counted.", "°C": [200, 300, 400], "forward": {"rev-vdW-DF2_zero_point_change_to_the_top_eV": -0.09, "rev-vdW-DF2_prefactor_over_the_top_at_300_°C_per_s": "8.0e+11", "log10_rate_constant_per_s": {"rev-vdW-DF2": [-5.8, -2.6, -0.4], "r²SCAN+rVV10": [-6.4, -3.2, -0.9], "optB88-vdW": [-5.3, -2.3, -0.1], "RPBE": [-13.8, -9.3, -6.1], "range": [8.5, 7.0, 6.0], "range_without_RPBE": [1.1, 0.9, 0.8]}}, "from_the_gas": {"about": "Of an ideal gas that is trapped at every collision, and then either leaves or takes this step, on 15 sites a nm². It assumes a free way to where the path begins, which may be a ready hole in the layer, so the real chance may be orders of magnitude lower.", "collisions_per_site_and_s_at_10_Pa": [5900.0, 5300.0, 4900.0], "log10_chance_per_collision_if_the_way_in_is_free": {"rev-vdW-DF2": [-10.0, -9.3, -8.7], "optB88-vdW": [-8.9, -8.3, -7.9], "RPBE": [-32.9, -28.2, -24.8], "range": [24.0, 19.9, 16.9], "range_without_RPBE": [1.1, 1.0, 0.8]}}}, "in_rev-vdW-DF2": {"apart": {"CoCp2*": "C to 1 Co (×2)"}, "along_the_path": {"before": {"eV_against_the_top_on_the_structures_mesh": -0.14, "parting_Co1–C20_Å": 1.95, "bonded": "Co to 1 Co and 1 Si; C to 1 Si; C to 1 Co and 1 Si; C to 1 Co; H to 1 Co"}, "top": {"eV_against_the_top_on_the_structures_mesh": 0.0, "parting_Co1–C20_Å": 2.23, "bonded": "Co to 1 Si; C to 1 Si; C to 1 Co (×2)"}, "after": {"eV_against_the_top_on_the_structures_mesh": -0.76, "parting_Co1–C20_Å": 3.59, "bonded": "Co to 2 Co and 1 Si; C to 1 Si; C to 1 Co and 1 Si"}}, "at_the_top": {"bonds_to_the_slab_Å": {"Co1–Si(s)": [2.48], "C16–Si(s)": [2.05], "C18–Co(s)": [2.06], "C20–Co(s)": [2.06]}, "own_bonds_Å": {"Co1–C2": 2.21, "Co1–C4": 2.17, "C2–C4": 1.42, "Co1–C6": 2.1, "C4–C6": 1.43, "Co1–C8": 2.15, "C6–C8": 1.44, "Co1–C10": 2.21, "C2–C10": 1.43, "C8–C10": 1.41, "C12–C14": 1.37, "C14–C16": 1.46, "C16–C18": 1.5, "Co1–C20": 2.23, "C12–C20": 1.45, "C18–C20": 1.45, "Co1–H21": 1.67, "C20–H21": 1.16}, "bader_charge_e": -0.48, "bader_charges_e": {"Co1": 0.5, "C2": -0.11, "C4": -0.1, "C6": -0.14, "C8": -0.11, "C10": -0.09, "C12": -0.04, "C14": -0.04, "C16": -0.43, "C18": -0.14, "C20": -0.23}, "work_function_eV": {"the_layer_alone": 4.33, "with_it": 4.17}, "moment_of_the_cell_μB": 1.44, "wavenumbers_cm-1": "182i 68 71 104 110 123 154 158 185 190 217 247 297 307 337 469 548 558 578 591 732 740 775 785 801 804 808 810 816 839 867 872 886 944 957 995 1025 1027 1052 1062 1076 1120 1123 1218 1253 1255 1331 1341 1345 1404 1433 1438 1564 2277 3069 3084 3095 3112 3123 3138 3150 3168 3173", "to_the_nearest_spectators_Å": ["H5–H(l) 2.18", "C6–H(l) 2.24", "Co1–H(l) 2.69"]}}, "notes": ["The clean face's top is no saddle."], "doubts": ["Some of these results are doubtful; see the notes after them."], "notes_on_the_results": {"doubts": ["CoCp2* has a moment, but r²SCAN+rVV10 would make the whole slab a magnet. So that method ran without spin, and its energy includes rev-vdW-DF2's change with spin, of -0.00 eV.", "CoCp2* on the clean face has a moment, but r²SCAN+rVV10 would make the whole slab a magnet. So that method ran without spin, and its energy includes rev-vdW-DF2's change with spin, of -0.00 eV.", "The top has a moment, but r²SCAN+rVV10 would make the whole slab a magnet. So that method ran without spin, and its energy includes rev-vdW-DF2's change with spin, of -0.16 eV.", "The clean face's top has a moment, but r²SCAN+rVV10 would make the whole slab a magnet. So that method ran without spin, and its energy includes rev-vdW-DF2's change with spin, of -0.12 eV."]}, "run_times": ["a search for a fragment's layers with the learned potential PET-MAD (228 atoms): 5,561 s on 16 vCPUs (AMD EPYC).", "anneals by molecular dynamics, and relaxations with a learned potential, and not DFT (158 atoms): 165 s on one shared H100.", "relaxations with a learned potential, and not DFT (158 atoms): 2 s on one shared H100.", "rev-vdW-DF2 relaxation of a slab in our DFT code, 4 runs (158 atoms): 248 to 273 s each on 16 vCPUs (AMD EPYC).", "rev-vdW-DF2 single point on a slab in our DFT code, with a search for lower electronic states, 5 runs (158 to 179 atoms): 54 to 3,884 s each on 16 vCPUs (AMD EPYC, Intel Xeon).", "a search for a fragment's poses with the learned potential PET-MAD (149 atoms): 1,443 s on 16 vCPUs (AMD EPYC).", "a search for a step's saddles with the learned potential PET-MAD, 2 runs (149 to 179 atoms): 4,381 to 4,596 s each on 16 vCPUs (AMD EPYC).", "a search for a fragment's poses among spectators with the learned potential PET-MAD (179 atoms): 1,008 s on 16 vCPUs (AMD EPYC).", "rev-vdW-DF2 search for a saddle and its ends in our DFT code, with the learned potential PET-MAD choosing the steps (179 atoms): 31,459 s on 16 vCPUs (AMD EPYC).", "r²SCAN+rVV10 single point on a slab in our DFT code, with a search for lower electronic states, 2 runs (158 to 179 atoms): 270 to 586 s each on 16 vCPUs (AMD EPYC, Intel Xeon).", "optB88-vdW single point on a slab in our DFT code, with a search for lower electronic states, 2 runs (158 to 179 atoms): 112 to 838 s each on 16 vCPUs (AMD EPYC, Intel Xeon).", "RPBE single point on a slab in our DFT code, with a search for lower electronic states, 2 runs (158 to 179 atoms): 104 to 535 s each on 16 vCPUs (AMD EPYC, Intel Xeon).", "rev-vdW-DF2 force constants of an adsorbate by finite differences in our DFT code, 4 runs (179 atoms): 3,689 to 7,061 s each on 16 vCPUs (Intel Xeon)."]}